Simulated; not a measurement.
{"formula": "TlYSe2", "space_group": "R-3m", "property": "lattice thermal conductivity", "of": {"temperature_K": 300}, "method": {"name": "the phonons' Boltzmann equation with three-phonon, four-phonon and isotope scattering, and wave-like tunnelling between branches, on forces from r²SCAN+rVV10", "program": "The DFT code, phono3py 4.13 and FourPhonon 1.3, with our own scripts for the force constants", "known_error": "In our test of r²SCAN near 300 K on 44 crystals that are bonded in three dimensions, it lay typically 13% above single crystals' measured values and 50% above polycrystals', and one in ten was off by a factor of 2."}, "notes": ["The crystal is taken as perfectly ordered, and any mixing of its elements on one kind of site, as in a solid solution, would usually lower the conductivity, and greatly if their masses differ widely.", "The conductivity is a mean over directions, for the perfect lattice as it is at 0 K, whether or not that survives to this temperature.", "The force constants were fitted to the forces in 108 randomly displaced supercells, with Born charges found by perturbation theory with r²SCAN.", "The strongest bonds set the cubic forces' share, which says little of a loosely held atom.", "The carriers' medians are weighted by the heat that each mode carries, and that of the free path needn't be the product of the other two. These medians follow whichever modes still carry the heat, so more scattering can raise them.", "Branches are counted from the lowest at each wavevector.", "The phonons' mesh has 3,969 wavevectors, and a listed mode's share of the heat is that of all its equivalent wavevectors together. The modes nearest Γ also stand for the longer waves that the mesh misses, so their shares, and those of the lowest frequencies, depend on the mesh. The four-phonon rates are sampled at random, so the lifetime and share of a mode that is scattered mostly that way can be far off.", "Tunnelling between branches is in the conductivity, and is left out of the shares of the heat and of the medians.", "Wavevectors q are in the reciprocal axes of the conventional cell.", "The vibrations are calculated without spin–orbit coupling, which can shift them with such heavy atoms.", "The remaining notes are on the crystal's structure and ground state.", "The gap in r²SCAN+rVV10 is typically 20 to 30% too narrow, by our tests."], "caution": "Some of these results are doubtful; see the notes after them.", "structure": {"cell": {"a": 4.141, "c": 23.077}, "sites": [["Tl", "3a", 0, 0, 0], ["Y", "3b", 0, 0, 0.5], ["Se", "6c", 0, 0, 0.2354]], "relaxed_in": "r²SCAN+rVV10", "starting_structure": "a calculated one from the Materials Project"}, "values": {"conductivity_W_per_m_K": 1.8, "conductivity_by_axis_W_per_m_K": {"a": 1.9, "b": 1.9, "c": 1.4}, "isotopically_pure_conductivity_W_per_m_K": 1.8, "conductivity_in_100_nm_grains_W_per_m_K": 1.3, "conductivity_by_axis_within_one_100_nm_grain_W_per_m_K": {"a": 1.5, "b": 1.5, "c": 0.73}, "frequency_below_which_heat_is_carried_in_100_nm_grains_cm-1": {"50%": 69, "90%": 176}, "percent_of_heat_by_the_lowest_three_branches_in_100_nm_grains": 40, "lattice_thermal_diffusivity_mm2_per_s": 1.3, "isochoric_heat_capacity_MJ_per_m3_K": 1.41, "heat_carriers": {"median_free_path_nm": 9.5, "median_speed_km_per_s": 1.9, "median_lifetime_ps": 6.3, "percent_of_heat_capacity_that_carries_half_the_heat": 1.7}, "frequency_below_which_heat_is_carried_cm-1": {"50%": 32, "90%": 165}, "percent_of_heat_by_frequency_cm-1": {"0 to 20": 32, "20 to 40": 22, "40 to 60": 6, "60 to 80": 8, "80 to 100": 11, "100 to 120": 6, "120 to 140": 4, "140 to 160": 1, "160 to 180": 5, "180 to 200": 4, "over 200": 2}, "percent_of_heat_by_branch": {"1": 22, "2": 17, "3": 18, "4": 6, "5": 12, "6": 10, "7 to 12": 16}, "modes_that_carry_the_most_heat": [{"branch": 3, "at": "q = (0, 0, 1/3)", "equivalent_wavevectors": 2, "frequency_cm-1": 17, "speed_km_per_s": 3.4, "lifetime_ps": 180, "percent_of_heat": 4.8}, {"branch": 3, "at": "q = (1/21, 0, 0)", "equivalent_wavevectors": 6, "frequency_cm-1": 16, "speed_km_per_s": 3.5, "lifetime_ps": 70, "percent_of_heat": 4.6}, {"branch": 1, "at": "q = (0, 1/21, 1/3)", "equivalent_wavevectors": 6, "frequency_cm-1": 12, "speed_km_per_s": 1.9, "lifetime_ps": 230, "percent_of_heat": 4.4}, {"branch": 2, "at": "q = (1/21, 0, 1/3)", "equivalent_wavevectors": 6, "frequency_cm-1": 13, "speed_km_per_s": 2.0, "lifetime_ps": 170, "percent_of_heat": 3.8}, {"branch": 3, "at": "q = (0, 1/21, 1/3)", "equivalent_wavevectors": 6, "frequency_cm-1": 21, "speed_km_per_s": 3.2, "lifetime_ps": 43, "percent_of_heat": 2.2}, {"branch": 2, "at": "q = (1/21, 1/21, 1/3)", "equivalent_wavevectors": 12, "frequency_cm-1": 18, "speed_km_per_s": 2.1, "lifetime_ps": 51, "percent_of_heat": 1.9}, {"branch": 1, "at": "q = (1/21, 1/21, 1/3)", "equivalent_wavevectors": 12, "frequency_cm-1": 17, "speed_km_per_s": 1.9, "lifetime_ps": 57, "percent_of_heat": 1.8}, {"branch": 2, "at": "q = (1/21, 0, 0)", "equivalent_wavevectors": 6, "frequency_cm-1": 9, "speed_km_per_s": 2.2, "lifetime_ps": 54, "percent_of_heat": 1.4}], "heat_capacity_weighted_anharmonic_linewidth_percent_of_frequency": 3.4, "cubic_forces_at_classical_thermal_displacements_percent_of_harmonic": 21, "four_phonon_percent_of_heat_carrying_phonons_scattering": 19, "tunnelling_percent_of_conductivity": 4}, "ground_state": {"method": "r²SCAN+rVV10", "program": "dft", "energy_above_hull_meV_per_atom": 0, "magnetic_order": "none"}, "notes_on_the_results": {"notes": ["The conductivity would be 24% higher without four-phonon scattering, and 1% lower in the relaxation-time approximation.", "Our own correction for the longest sound waves, which phono3py's mesh samples poorly, gives 10% of the conductivity.", "The grains' walls are taken to scatter every phonon. The conductivity in grains includes 0.08 W/(m K) of tunnelling, which was calculated again with the walls' scattering added to the modes' widths. The values by axis within one grain include tunnelling.", "Tunnelling isn't calculated again for the mean values without four-phonon scattering and with one isotope of each element, but is held at 0.07 W/(m K).", "By the fitted force constants, the lowest optical mode at Γ is 47 cm⁻¹, moving the atoms mostly perpendicular to c, with 55% of its kinetic energy on Tl, 26% on Se and 19% on Y; and the lowest mode of the waves that double the cell, at q = (0, 0, 3/2), is 33 cm⁻¹, moving the atoms mostly perpendicular to c, with 99% of its kinetic energy on Tl. Under 40 cm⁻¹ the fit can be off by tens of cm⁻¹, and can hide a weak instability. A mode can be low because its atoms are heavy, so these shares needn't show which atom is held most loosely.", "A separate calculation of its harmonic spectrum, by frozen waves, found no imaginary mode at its own wavevectors."]}, "run_times": {"this_property": ["Drawing of randomly displaced supercells: 1 s on 4 vCPUs (Intel Xeon).", "r²SCAN+rVV10 single point, 112 runs: from 5 s (16 atoms, 2×2×2 k-mesh) to 1.9 min (32 atoms, 24 k-points) on 4 vCPUs, summing to 42 min.", "r²SCAN DFPT permittivity and Born charges with their ground state (4 atoms, 196 k-points, further k-points of its own for the field's response): 28 s on 4 vCPUs (Intel Xeon Platinum 8488C).", "phono3py and FourPhonon, phonon Boltzmann transport with three-phonon scattering and randomly sampled four-phonon processes, after a fit of force constants to given forces (4 atoms, 3,969 three-phonon q-points): 4.5 min on 16 vCPUs (AMD EPYC).", "Together these used 4.0 vCPU-hours."]}}